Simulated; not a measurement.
{"series": "Responses to fields and strains: GaN with 4 Zn on cation sites and 4 Si on cation sites, in a cell of 48 formula units, as a film", "what_changes": "the strain", "about": "These values are gathered from the members' own records, and the series may have further members that aren't given here. A pair of members is compared in the methods that have both. The methods disagree on it if two put it in opposite orders, each by more than any stated margin, and it's otherwise too close to tell if one is within that margin. Signs are counted likewise. A percentage is null where the mean size is within the margin. Agreement between methods doesn't show that they're right.", "quantities": [{"quantity": "the wurtzite phase's static permittivity along c", "methods_and_checks": ["DFT, for one domain at 0 K, from structures that the learned potential PET-MAD proposed. Each functional has its own relaxations. Against measurements, the static permittivity of stress-free cells in r²SCAN+rVV10 had errors of +0 to +1% (2 values) in GaN."], "members": [{"member": "-2%", "r²SCAN+rVV10": 10.65, "r²SCAN": 10.76, "PBEsol": 11.32, "LDA": 10.84}, {"member": "0%", "r²SCAN+rVV10": 10.88, "r²SCAN": 10.99, "PBEsol": 11.59, "LDA": 11.09}, {"member": "2%", "r²SCAN+rVV10": 11.13, "r²SCAN": 11.21, "PBEsol": 11.88, "LDA": 11.37}], "agreement": {"margin": 0.05, "all methods": {"on_each_member's_sign": {"agree": 3, "disagree": 0}, "on_each_pair's_order": {"agree": 3, "disagree": 0}}, "r²SCAN against r²SCAN+rVV10": {"on_each_member's_sign": {"agree": 3, "disagree": 0}, "on_each_pair's_order": {"agree": 3, "disagree": 0}, "mean_difference": 0.1, "mean_absolute_difference_as_percent_of_the_mean_size": 0.9, "mean_absolute_difference_in_changes_between_members_as_percent_of_their_mean_size": 6.2}, "PBEsol against r²SCAN+rVV10": {"on_each_member's_sign": {"agree": 3, "disagree": 0}, "on_each_pair's_order": {"agree": 3, "disagree": 0}, "mean_difference": 0.71, "mean_absolute_difference_as_percent_of_the_mean_size": 6.5, "mean_absolute_difference_in_changes_between_members_as_percent_of_their_mean_size": 16.7}, "LDA against r²SCAN+rVV10": {"on_each_member's_sign": {"agree": 3, "disagree": 0}, "on_each_pair's_order": {"agree": 3, "disagree": 0}, "mean_difference": 0.213, "mean_absolute_difference_as_percent_of_the_mean_size": 2.0, "mean_absolute_difference_in_changes_between_members_as_percent_of_their_mean_size": 10.4}}}, {"quantity": "the wurtzite phase's e33, in C/m²", "methods_and_checks": ["DFT, for one domain at 0 K, from structures that the learned potential PET-MAD proposed. Each functional has its own relaxations. This quantity wasn't checked against measurements in GaN."], "members": [{"member": "-2%", "r²SCAN+rVV10": 0.52, "r²SCAN": 0.45, "PBEsol": 0.49, "LDA": 0.57}, {"member": "0%", "r²SCAN+rVV10": 0.74, "r²SCAN": 0.67, "PBEsol": 0.71, "LDA": 0.78}, {"member": "2%", "r²SCAN+rVV10": 1.0, "r²SCAN": 0.93, "PBEsol": 0.97, "LDA": 1.03}], "agreement": {"margin": 0.015, "all methods": {"on_each_member's_sign": {"agree": 3, "disagree": 0}, "on_each_pair's_order": {"agree": 3, "disagree": 0}}, "r²SCAN against r²SCAN+rVV10": {"on_each_member's_sign": {"agree": 3, "disagree": 0}, "on_each_pair's_order": {"agree": 3, "disagree": 0}, "mean_difference": -0.07, "mean_absolute_difference_as_percent_of_the_mean_size": 9.3, "mean_absolute_difference_in_changes_between_members_as_percent_of_their_mean_size": 0.0}, "PBEsol against r²SCAN+rVV10": {"on_each_member's_sign": {"agree": 3, "disagree": 0}, "on_each_pair's_order": {"agree": 3, "disagree": 0}, "mean_difference": -0.03, "mean_absolute_difference_as_percent_of_the_mean_size": 4.0, "mean_absolute_difference_in_changes_between_members_as_percent_of_their_mean_size": 0.0}, "LDA against r²SCAN+rVV10": {"on_each_member's_sign": {"agree": 3, "disagree": 0}, "on_each_pair's_order": {"agree": 3, "disagree": 0}, "mean_difference": 0.04, "mean_absolute_difference_as_percent_of_the_mean_size": 5.3, "mean_absolute_difference_in_changes_between_members_as_percent_of_their_mean_size": 4.2}}}, {"quantity": "the wurtzite phase's d33 with its plane clamped, in pm/V", "methods_and_checks": ["DFT, for one domain at 0 K, from structures that the learned potential PET-MAD proposed. Each functional has its own relaxations. This quantity wasn't checked against measurements in GaN."], "members": [{"member": "-2%", "r²SCAN+rVV10": 1.19, "r²SCAN": 1.04, "PBEsol": 1.19, "LDA": 1.27}, {"member": "0%", "r²SCAN+rVV10": 1.88, "r²SCAN": 1.72, "PBEsol": 1.91, "LDA": 1.95}, {"member": "2%", "r²SCAN+rVV10": 2.81, "r²SCAN": 2.64, "PBEsol": 2.89, "LDA": 2.87}], "agreement": {"margin": 0.05, "all methods": {"on_each_member's_sign": {"agree": 3, "disagree": 0}, "on_each_pair's_order": {"agree": 3, "disagree": 0}}, "r²SCAN against r²SCAN+rVV10": {"on_each_member's_sign": {"agree": 3, "disagree": 0}, "on_each_pair's_order": {"agree": 3, "disagree": 0}, "mean_difference": -0.16, "mean_absolute_difference_as_percent_of_the_mean_size": 8.2, "mean_absolute_difference_in_changes_between_members_as_percent_of_their_mean_size": 1.2}, "PBEsol against r²SCAN+rVV10": {"on_each_member's_sign": {"agree": 3, "disagree": 0}, "on_each_pair's_order": {"agree": 3, "disagree": 0}, "mean_difference": 0.0367, "mean_absolute_difference_as_percent_of_the_mean_size": 1.9, "mean_absolute_difference_in_changes_between_members_as_percent_of_their_mean_size": 4.9}, "LDA against r²SCAN+rVV10": {"on_each_member's_sign": {"agree": 3, "disagree": 0}, "on_each_pair's_order": {"agree": 3, "disagree": 0}, "mean_difference": 0.07, "mean_absolute_difference_as_percent_of_the_mean_size": 3.6, "mean_absolute_difference_in_changes_between_members_as_percent_of_their_mean_size": 1.2}}}, {"quantity": "the wurtzite phase's thickness coupling kt², in %", "methods_and_checks": ["DFT, for one domain at 0 K, from structures that the learned potential PET-MAD proposed. Each functional has its own relaxations. This quantity wasn't checked against measurements in GaN."], "members": [{"member": "-2%", "r²SCAN+rVV10": 0.7, "r²SCAN": 0.5, "PBEsol": 0.6, "LDA": 0.7}, {"member": "0%", "r²SCAN+rVV10": 1.4, "r²SCAN": 1.2, "PBEsol": 1.3, "LDA": 1.5}, {"member": "2%", "r²SCAN+rVV10": 2.8, "r²SCAN": 2.4, "PBEsol": 2.6, "LDA": 2.9}], "agreement": {"margin": 0.15, "all methods": {"on_each_member's_sign": {"agree": 3, "disagree": 0}, "on_each_pair's_order": {"agree": 3, "disagree": 0}}, "r²SCAN against r²SCAN+rVV10": {"on_each_member's_sign": {"agree": 3, "disagree": 0}, "on_each_pair's_order": {"agree": 3, "disagree": 0}, "mean_difference": -0.267, "mean_absolute_difference_as_percent_of_the_mean_size": 16.3, "mean_absolute_difference_in_changes_between_members_as_percent_of_their_mean_size": 9.5}, "PBEsol against r²SCAN+rVV10": {"on_each_member's_sign": {"agree": 3, "disagree": 0}, "on_each_pair's_order": {"agree": 3, "disagree": 0}, "mean_difference": -0.133, "mean_absolute_difference_as_percent_of_the_mean_size": 8.2, "mean_absolute_difference_in_changes_between_members_as_percent_of_their_mean_size": 4.8}, "LDA against r²SCAN+rVV10": {"on_each_member's_sign": {"agree": 3, "disagree": 0}, "on_each_pair's_order": {"agree": 3, "disagree": 0}, "mean_difference": 0.0667, "mean_absolute_difference_as_percent_of_the_mean_size": 4.1, "mean_absolute_difference_in_changes_between_members_as_percent_of_their_mean_size": 4.8}}}, {"quantity": "the wurtzite phase's C33, in GPa", "methods_and_checks": ["DFT, for one domain at 0 K, from structures that the learned potential PET-MAD proposed. Each functional has its own relaxations. Against measurements, the stiffness of stress-free cells in r²SCAN+rVV10 had errors of −2 to +5% (5 values) in GaN."], "members": [{"member": "-2%", "r²SCAN+rVV10": 439.0, "r²SCAN": 432.0, "PBEsol": 415.0, "LDA": 446.0}, {"member": "0%", "r²SCAN+rVV10": 395.0, "r²SCAN": 390.0, "PBEsol": 373.0, "LDA": 400.0}, {"member": "2%", "r²SCAN+rVV10": 354.0, "r²SCAN": 350.0, "PBEsol": 335.0, "LDA": 359.0}], "agreement": {"margin": 1.5, "all methods": {"on_each_member's_sign": {"agree": 3, "disagree": 0}, "on_each_pair's_order": {"agree": 3, "disagree": 0}}, "r²SCAN against r²SCAN+rVV10": {"on_each_member's_sign": {"agree": 3, "disagree": 0}, "on_each_pair's_order": {"agree": 3, "disagree": 0}, "mean_difference": -5.33, "mean_absolute_difference_as_percent_of_the_mean_size": 1.3, "mean_absolute_difference_in_changes_between_members_as_percent_of_their_mean_size": 3.5}, "PBEsol against r²SCAN+rVV10": {"on_each_member's_sign": {"agree": 3, "disagree": 0}, "on_each_pair's_order": {"agree": 3, "disagree": 0}, "mean_difference": -21.7, "mean_absolute_difference_as_percent_of_the_mean_size": 5.5, "mean_absolute_difference_in_changes_between_members_as_percent_of_their_mean_size": 5.9}, "LDA against r²SCAN+rVV10": {"on_each_member's_sign": {"agree": 3, "disagree": 0}, "on_each_pair's_order": {"agree": 3, "disagree": 0}, "mean_difference": 5.67, "mean_absolute_difference_as_percent_of_the_mean_size": 1.4, "mean_absolute_difference_in_changes_between_members_as_percent_of_their_mean_size": 2.4}}}]}